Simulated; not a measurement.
{"subject": "A step of wet etching: the B–O bond of BF₂–OSi(OH)₃, attacked in water by water, with 3 further water molecules", "context": "The cluster is a free molecule that stands for one site of borosilicate glass, with no lattice to hold it. The etchant is met in rinses and every aqueous bath. Clusters and etchants are crossed systematically, so this needn't be a workable etch, and one step's rate isn't a film's etch rate.", "cluster_smiles": "O[Si](O)(O)[O:2][B:1](F)F", "etchant_smiles": "[OH2:3]", "numbered_atoms": "1 is the centre, 2 leaves it, and 3 or an atom like it attacks. Protons on N, O, S and halogens are free to move, so the names are of the starting forms.", "total_charge": 0, "method": {"search": "A learned potential (OrbMol-v2), with a correction for the solvent that we fitted to DFT, searched at random for the complexes, intermediates and saddles, with protons passing directly or by way of the other molecules. It kept only paths on which the named etchant breaks the named bond, though a water may bind the centre too, and which leave the cluster's other bonds whole. So an attack by another of the molecules, on another bond or on a capping group may be faster. Most of that search ran on a quicker network that we taught to copy the potential, which then refined the lowest. All structures are closed shells, so no path by way of radicals, or of the solid's own electrons and holes, was searched.", "structures_and_vibrations": "B3LYP-D4 in PySCF, in a C-PCM continuum of water with SMD's radii (but at least 2 Å for metals), then converged the lowest candidates, followed each saddle downhill to both its ends by relaxations in short steps, and gave the vibrations, by differences of its forces. Its basis is def2-SVP on H to F, and def2-TZVP on heavier atoms without the main groups' f functions, with diffuse functions on N, chalcogens and halogens. Every structure, vibration and energy here is from DFT or beyond. ", "energies": "Final energies are single points by PySCF, in the def2-TZVPD basis with density fitting, in SMD's continuum of water at 25 °C, with SMD18's radii for Br and I and at least 2 Å for each metal. Elements past Kr have def2's scalar-relativistic core potentials, and there is no other relativity, no spin–orbit coupling and no counterpoise correction. The second continuum is C-PCM, with 1.2 times the van der Waals radii (1.32 Å for H, and at least 2.4 Å for metals) and no surface tensions. The values in a vacuum are on the same structures. There most ions with two or more negative charges don't bind their last electrons, which only the basis holds in. CCSD(T) is a composite estimate of its basis limit in a vacuum, with ωB97M-V's solvation energy added: Hartree–Fock in quadruple zeta, MP2's correlation extrapolated from triple and quadruple zeta (both by PySCF), and Psi4's DLPNO-CCSD(T) less its local MP2 in triple zeta, with its normal cut-offs, but for a tight one on pairs and looser ones on triples. The bases are jun-cc-pV(n+d)Z for H, B to F and Al to Cl, cc-pwCVnZ for the d block, and aug-cc-pwCVnZ less its highest diffuse shell for the heavier p block, with core potentials from Cu on. The d block's outer cores and the heavier p block's d shells are correlated, and other cores are frozen. On 14 small reactions of ours, the local approximation was 0.014 eV (0.6% of their mean size) from canonical CCSD(T) on average, and at most 0.04 eV (3%), and bound every complex a little too weakly.", "charges_and_bond_orders": "Charges, Wiberg's bond orders (both in intrinsic atomic orbitals) and frontier levels are ωB97M-V's in SMD. Atoms are numbered by their lines in that point's own structure, and angles are in degrees.", "free_energies": "A free energy adds to each method's energy the zero-point and thermal terms of a rigid rotor and harmonic oscillator, with Grimme's free-rotor entropy for soft modes, at 1 mol/L. Each state is the lowest arrangement that was found for it, with no symmetry number or entropy of conformers, so values are for one bond. Changes of conformer and of hydrogen bonds, the moves of protons away from an intermediate's centre or within the reactants' and products' complexes, and a metal's uptake of water are all taken to be fast.", "barriers_and_rates": "The barrier is the largest rise in free energy along the path, from the separate reactants, their complex, or any intermediate that is reached before that rise's top. B3LYP-D4, with estimated thermal terms, judges which minima off the path are so reached. But where such a minimum seemed deep enough to raise the barrier, and its way in lay within about 30 kJ/mol of that top, ωB97M-V at 25 °C settles it for all methods. Every method's barrier is along the path that is lowest by ωB97M-V, which needn't be its own lowest. Rates are Eyring's, with no tunnelling or recrossing. The continuum is that of pure water at 25 °C at every temperature, which is a rough stand-in for a hot or concentrated bath, and its own entropy is counted in the energy. Bringing molecules together costs a gas's entropy here, so a barrier from the separate reactants probably grows too fast with temperature, by roughly 15 kJ/mol in 100 K, and these rates give no reliable activation energy."}, "known_errors": "These calculations missed their check against measurements, in every method. On 31 measured rates of molecules in water, ωB97M-V's barriers are 13 kJ/mol (17%) off on average, which is over a hundredfold in rate. It orders 49 of 53 clearly different pairs of molecules' rates rightly, but its differences are about as far off as the measured ones are large. Against 19 etch rates of Si, Ge and their compounds, each taken as one site's barrier, it's 27 kJ/mol (30%) off, and orders only 16 of 21 clear pairs rightly, so it doesn't predict selectivities. Its 22 activation energies are 30 kJ/mol (51%) too low on average. No molecule tested an oxidation, fluoride's attack on Si, or any bond of Si or Ge but Si–O, and nothing tested HfO₂, ZrO₂, a low-k film or any III–V compound but AlN. For four reactions of fluoroborates, ωB97M-V's barriers are 16 kJ/mol (17%) off on average. In our own tests, three new searches in place of the one, with an earlier and less thorough way of following them up, moved 102 barriers by 4 kJ/mol (6%) on average, 13 of them by over 10, and by at most 26. Converging and vibrating the structures again in a triple-zeta basis on every atom moved 21 smaller cases' barriers by 1.2 kJ/mol (1.4%) on average, and by at most 4. The forces leave out the grid's response. Adding it, on a finer grid, moved 34 structures' free energies by 0.3 kJ/mol on average (0.4% of a typical barrier), and by at most 3.", "separate_reactants": {"about": "The zero of every level is the cluster alone at 1 mol/L, and the etchant together with its waters at 13.8 mol/L, which is pure water's 55.3 shared among such clusters, each in the continuum.", "cluster": {"centre": "B6", "centre's_charge": 1.18, "centre's_neighbours": [{"atoms": "B6–O5", "group": "O(Si), which leaves", "length_ang": 1.337, "bond_order": 1.03, "charge": -0.87, "hydrogen_bonds_accepted": 0}, {"atoms": "B6–F7", "group": "F", "length_ang": 1.334, "bond_order": 0.87, "charge": -0.44, "hydrogen_bonds_accepted": 0, "angle_from_the_leaving_atom": 121}, {"atoms": "B6–F8", "group": "F", "length_ang": 1.338, "bond_order": 0.86, "charge": -0.44, "hydrogen_bonds_accepted": 0, "angle_from_the_leaving_atom": 123}], "highest_filled_eV": -11.896, "lowest_empty_eV": 0.485}, "etchant_with_its_waters": {"molecules": "4 H₂O", "highest_filled_eV": -11.552}}, "mechanism": "associative: the centre takes a new group, and the bond breaks afterwards", "lowest_path_found": [{"point": "the reactants' complex", "molecules": "BSiH₃O₄F₂ + 4 H₂O", "free_energy_at_25_C_kJ_per_mol": {"ωB97M-V": 7.2, "PBE0-D3(BJ)": 3.2, "r²SCAN-D4": 1.9, "LC-ωPBE-D3(BJ)": 8.4, "CCSD(T)": 7.9, "ωB97M-V in C-PCM": 8.2}, "energy_without_thermal_terms_by_ωB97M-V_kJ_per_mol": -42.3, "centre": "B6", "centre's_charge": 1.17, "centre's_neighbours": [{"atoms": "B6–O5", "group": "O(Si), which leaves", "length_ang": 1.333, "bond_order": 1.05, "charge": -0.88, "hydrogen_bonds_accepted": 0}, {"atoms": "B6–F7", "group": "F", "length_ang": 1.339, "bond_order": 0.86, "charge": -0.44, "hydrogen_bonds_accepted": 0, "angle_from_the_leaving_atom": 123}, {"atoms": "B6–F8", "group": "F", "length_ang": 1.337, "bond_order": 0.86, "charge": -0.44, "hydrogen_bonds_accepted": 0, "angle_from_the_leaving_atom": 121}], "imaginary_modes_counted_as_real_per_cm": ["20i"]}, {"point": "held point 1", "what": "No lower saddle was found for this part, in which B6–O11 forms. In its place this is the structure relaxed with B6–O11 held apart, from which DFT falls to the bonded side when it's let go.", "force_left_on_that_bond_eV_per_ang": 0.08, "free_energy_at_25_C_kJ_per_mol": {"ωB97M-V": 7.1, "PBE0-D3(BJ)": 5.0, "r²SCAN-D4": 1.8, "LC-ωPBE-D3(BJ)": 10.1, "CCSD(T)": 10.2, "ωB97M-V in C-PCM": 5.9}, "energy_without_thermal_terms_by_ωB97M-V_kJ_per_mol": -45.6, "note": "By ωB97M-V, with the thermal terms, it lies under a neighbouring minimum, and so is no barrier from that side.", "centre": "B6", "centre's_charge": 1.14, "centre's_neighbours": [{"atoms": "B6–O5", "group": "O(Si), which leaves", "length_ang": 1.335, "bond_order": 1.04, "charge": -0.87, "hydrogen_bonds_accepted": 0}, {"atoms": "B6–F7", "group": "F", "length_ang": 1.338, "bond_order": 0.86, "charge": -0.44, "hydrogen_bonds_accepted": 0, "angle_from_the_leaving_atom": 123}, {"atoms": "B6–F8", "group": "F", "length_ang": 1.337, "bond_order": 0.86, "charge": -0.44, "hydrogen_bonds_accepted": 0, "angle_from_the_leaving_atom": 120}, {"atoms": "B6–O11", "group": "OH₂", "length_ang": 3.097, "bond_order": 0.04, "charge": -0.77, "hydrogen_bonds_accepted": 1, "angle_from_the_leaving_atom": 93}]}, {"point": "intermediate 1", "what": "an adduct", "molecules": "BSiH₅O₅F₂ + 3 H₂O", "free_energy_at_25_C_kJ_per_mol": {"ωB97M-V": -36.8, "PBE0-D3(BJ)": -39.7, "r²SCAN-D4": -43.1, "LC-ωPBE-D3(BJ)": -39.5, "CCSD(T)": -30.7, "ωB97M-V in C-PCM": -30.9}, "energy_without_thermal_terms_by_ωB97M-V_kJ_per_mol": -101.5, "centre": "B6", "centre's_charge": 1.04, "centre's_neighbours": [{"atoms": "B6–O5", "group": "O(Si), which leaves", "length_ang": 1.426, "bond_order": 0.82, "charge": -0.92, "hydrogen_bonds_accepted": 0}, {"atoms": "B6–F7", "group": "F", "length_ang": 1.403, "bond_order": 0.74, "charge": -0.51, "hydrogen_bonds_accepted": 0, "angle_from_the_leaving_atom": 110}, {"atoms": "B6–F8", "group": "F", "length_ang": 1.408, "bond_order": 0.73, "charge": -0.51, "hydrogen_bonds_accepted": 0, "angle_from_the_leaving_atom": 113}, {"atoms": "B6–O12", "group": "OH₂", "length_ang": 1.537, "bond_order": 0.61, "charge": -0.63, "hydrogen_bonds_accepted": 0, "angle_from_the_leaving_atom": 112}]}, {"point": "saddle 1", "what": "Between the two ends of its descents, H17 moves from O9 to O11, H21 moves from O11 to O5 and H22 moves from O12 to O9.", "unstable_mode_per_cm": "416i", "that_mode_mostly_changes": ["O11–H21", "O5–H21"], "free_energy_at_25_C_kJ_per_mol": {"ωB97M-V": -12.9, "PBE0-D3(BJ)": -18.1, "r²SCAN-D4": -24.3, "LC-ωPBE-D3(BJ)": -18.3, "CCSD(T)": -4.0, "ωB97M-V in C-PCM": -5.0}, "energy_without_thermal_terms_by_ωB97M-V_kJ_per_mol": -64.2, "centre": "B6", "centre's_charge": 1.03, "centre's_neighbours": [{"atoms": "B6–O5", "group": "OH(Si), which leaves", "length_ang": 1.537, "bond_order": 0.61, "charge": -0.81, "hydrogen_bonds_accepted": 0}, {"atoms": "B6–F7", "group": "F", "length_ang": 1.417, "bond_order": 0.72, "charge": -0.5, "hydrogen_bonds_accepted": 0, "angle_from_the_leaving_atom": 105}, {"atoms": "B6–F8", "group": "F", "length_ang": 1.402, "bond_order": 0.74, "charge": -0.51, "hydrogen_bonds_accepted": 0, "angle_from_the_leaving_atom": 107}, {"atoms": "B6–O12", "group": "OH", "length_ang": 1.43, "bond_order": 0.84, "charge": -0.77, "hydrogen_bonds_accepted": 1, "angle_from_the_leaving_atom": 111}], "other_changing_bonds": [{"atoms": "O5–H21", "length_ang": 1.157, "bond_order": 0.45}, {"atoms": "O11–H21", "length_ang": 1.268, "bond_order": 0.36}]}, {"point": "intermediate 2", "what": "an adduct", "molecules": "BSiH₅O₅F₂ + 3 H₂O", "free_energy_at_25_C_kJ_per_mol": {"ωB97M-V": -13.6, "PBE0-D3(BJ)": -16.6, "r²SCAN-D4": -21.8, "LC-ωPBE-D3(BJ)": -17.8, "CCSD(T)": -7.4, "ωB97M-V in C-PCM": -8.4}, "energy_without_thermal_terms_by_ωB97M-V_kJ_per_mol": -68.4, "centre": "B6", "centre's_charge": 1.03, "centre's_neighbours": [{"atoms": "B6–O5", "group": "OH(Si), which leaves", "length_ang": 1.558, "bond_order": 0.58, "charge": -0.79, "hydrogen_bonds_accepted": 0}, {"atoms": "B6–F7", "group": "F", "length_ang": 1.399, "bond_order": 0.74, "charge": -0.5, "hydrogen_bonds_accepted": 0, "angle_from_the_leaving_atom": 106}, {"atoms": "B6–F8", "group": "F", "length_ang": 1.404, "bond_order": 0.74, "charge": -0.51, "hydrogen_bonds_accepted": 0, "angle_from_the_leaving_atom": 105}, {"atoms": "B6–O11", "group": "OH", "length_ang": 1.428, "bond_order": 0.84, "charge": -0.77, "hydrogen_bonds_accepted": 1, "angle_from_the_leaving_atom": 111}]}, {"point": "saddle 2", "what": "Between the two ends of its descents, B6–O5 breaks.", "unstable_mode_per_cm": "93i", "that_mode_mostly_changes": ["O5–B6"], "free_energy_at_25_C_kJ_per_mol": {"ωB97M-V": 6.6, "PBE0-D3(BJ)": 9.0, "r²SCAN-D4": 2.4, "LC-ωPBE-D3(BJ)": 11.7, "CCSD(T)": 11.9, "ωB97M-V in C-PCM": 6.8}, "energy_without_thermal_terms_by_ωB97M-V_kJ_per_mol": -50.9, "centre": "B6", "centre's_charge": 1.09, "centre's_neighbours": [{"atoms": "B6–O5", "group": "OH(Si), which leaves", "length_ang": 2.191, "bond_order": 0.19, "charge": -0.88, "hydrogen_bonds_accepted": 0}, {"atoms": "B6–F7", "group": "F", "length_ang": 1.35, "bond_order": 0.83, "charge": -0.46, "hydrogen_bonds_accepted": 0, "angle_from_the_leaving_atom": 96}, {"atoms": "B6–F8", "group": "F", "length_ang": 1.352, "bond_order": 0.82, "charge": -0.46, "hydrogen_bonds_accepted": 0, "angle_from_the_leaving_atom": 93}, {"atoms": "B6–O10", "group": "OH", "length_ang": 1.353, "bond_order": 1.02, "charge": -0.77, "hydrogen_bonds_accepted": 1, "angle_from_the_leaving_atom": 99}]}, {"point": "the products' complex", "molecules": "SiH₄O₄ + BH₃O₂F₂ + 2 H₂O", "free_energy_at_25_C_kJ_per_mol": {"ωB97M-V": -21.9, "PBE0-D3(BJ)": -26.3, "r²SCAN-D4": -29.1, "LC-ωPBE-D3(BJ)": -24.9, "CCSD(T)": -16.8, "ωB97M-V in C-PCM": -18.3}, "energy_without_thermal_terms_by_ωB97M-V_kJ_per_mol": -86.8, "centre": "B6", "centre's_charge": 1.05, "centre's_neighbours": [{"atoms": "B6–O5", "group": "OH(Si), which leaves", "length_ang": 3.536, "bond_order": 0, "charge": -0.94, "hydrogen_bonds_accepted": 0}, {"atoms": "B6–F7", "group": "F", "length_ang": 1.401, "bond_order": 0.74, "charge": -0.51, "hydrogen_bonds_accepted": 0}, {"atoms": "B6–F8", "group": "F", "length_ang": 1.408, "bond_order": 0.73, "charge": -0.51, "hydrogen_bonds_accepted": 0}, {"atoms": "B6–O9", "group": "OH₂", "length_ang": 1.548, "bond_order": 0.59, "charge": -0.63, "hydrogen_bonds_accepted": 0}, {"atoms": "B6–O10", "group": "OH", "length_ang": 1.429, "bond_order": 0.83, "charge": -0.78, "hydrogen_bonds_accepted": 1}]}], "barrier": {"at_25_C_kJ_per_mol": {"ωB97M-V": 43.4, "PBE0-D3(BJ)": 48.7, "r²SCAN-D4": 45.6, "LC-ωPBE-D3(BJ)": 51.1, "CCSD(T)": 42.6}, "range_over_the_methods_kJ_per_mol": 13.4, "that_range_as_percent_of_ωB97M-V's_barrier": 31, "by_ωB97M-V_it_runs": "from intermediate 1 to saddle 2", "its_parts_by_ωB97M-V_kJ_per_mol": {"energy_in_a_vacuum": 45.9, "the_continuum": 4.7, "zero_point_energy": -4.5, "thermal_enthalpy": 1.8, "minus_T_times_entropy": -4.5}, "the_same_rise_by_the_structures'_B3LYP-D4_kJ_per_mol": 48.9}, "rates": [{"celsius": 25, "barrier_by_ωB97M-V_kJ_per_mol": 43.4, "log10_of_the_rate_per_second_in_pure_water": {"ωB97M-V": 5.2, "PBE0-D3(BJ)": 4.3, "r²SCAN-D4": 4.8, "LC-ωPBE-D3(BJ)": 3.8, "CCSD(T)": 5.3, "ωB97M-V in C-PCM": 6.2}}, {"celsius": 80, "barrier_by_ωB97M-V_kJ_per_mol": 42.8, "log10_of_the_rate_per_second_in_pure_water": {"ωB97M-V": 6.5, "PBE0-D3(BJ)": 5.7, "r²SCAN-D4": 6.2, "LC-ωPBE-D3(BJ)": 5.4, "CCSD(T)": 6.7, "ωB97M-V in C-PCM": 7.4}}, {"celsius": 160, "barrier_by_ωB97M-V_kJ_per_mol": 42.0, "log10_of_the_rate_per_second_in_pure_water": {"ωB97M-V": 7.9, "PBE0-D3(BJ)": 7.2, "r²SCAN-D4": 7.6, "LC-ωPBE-D3(BJ)": 7.0, "CCSD(T)": 8.0, "ωB97M-V in C-PCM": 8.6}}], "other_minima": [{"point": "intermediate 3", "what": "an adduct", "molecules": "BSiH₄O₅F₂⁻ + H₃O⁺ + 2 H₂O", "free_energy_at_25_C_kJ_per_mol": {"ωB97M-V": -28.2, "PBE0-D3(BJ)": -34.2, "r²SCAN-D4": -38.4, "LC-ωPBE-D3(BJ)": -33.3, "CCSD(T)": -18.6, "ωB97M-V in C-PCM": -16.7}, "energy_without_thermal_terms_by_ωB97M-V_kJ_per_mol": -92.8, "centre": "B6", "centre's_charge": 1.01, "centre's_neighbours": [{"atoms": "B6–O5", "group": "O(Si), which leaves", "length_ang": 1.443, "bond_order": 0.79, "charge": -0.92, "hydrogen_bonds_accepted": 0}, {"atoms": "B6–F7", "group": "F", "length_ang": 1.441, "bond_order": 0.67, "charge": -0.51, "hydrogen_bonds_accepted": 1, "angle_from_the_leaving_atom": 110}, {"atoms": "B6–F8", "group": "F", "length_ang": 1.421, "bond_order": 0.71, "charge": -0.52, "hydrogen_bonds_accepted": 0, "angle_from_the_leaving_atom": 109}, {"atoms": "B6–O11", "group": "OH", "length_ang": 1.469, "bond_order": 0.75, "charge": -0.75, "hydrogen_bonds_accepted": 1, "angle_from_the_leaving_atom": 114}]}], "net_reaction": {"about": "That bond's reaction with the neutral reagent, between separate molecules in the continuum with no explicit water, each at 1 mol/L but for water, which is pure. Against eight measured equilibria, ωB97M-V's net reactions are 28 kJ/mol (109%) too favourable for the four in which HF replaces a borate's OH, and 6 (47%) off on average for the rest.", "smiles": "O + O[Si](O)(O)OB(F)F >> OB(F)F + O[Si](O)(O)O", "free_energy_at_25_C_kJ_per_mol": {"ωB97M-V": -15.4, "PBE0-D3(BJ)": -16.2, "r²SCAN-D4": -16.0, "LC-ωPBE-D3(BJ)": -15.6, "CCSD(T)": -14.7, "ωB97M-V in C-PCM": -13.6}, "energy_without_thermal_terms_by_ωB97M-V_kJ_per_mol": -1.5}, "other_saddles_or_held_points": {"about": "These are the structures' own B3LYP-D4 energies, with no thermal terms, above the reactants' complex. None is on the paths above.", "list": [{"between": ["intermediate 3", "intermediate 1"], "is_a_saddle": true, "energy_kJ_per_mol": -38.9, "changing_bonds_ang": ["O–H 1.19", "O–H 1.23"]}, {"between": ["the products' complex", "intermediate 1"], "is_a_saddle": true, "energy_kJ_per_mol": 7.4, "changing_bonds_ang": ["O–B 2.21"]}, {"between": ["the products' complex", "intermediate 3"], "is_a_saddle": true, "energy_kJ_per_mol": 7.8, "changing_bonds_ang": ["O–B 2.13", "O–H 1.02", "O–H 1.56"]}, {"between": ["the reactants' complex", "intermediate 3"], "is_a_saddle": false, "energy_kJ_per_mol": 8.4, "changing_bonds_ang": ["B–O 3.10"]}]}, "starts_in_the_search": 10400, "series": ["B–OSi(OH)₃, with OH or F on the centre, in which what changes is the number of F groups on the centre", "BF₂–OSi(OH)₃ with each etchant"], "structures_ang": {"the separate cluster": ["O -1.781 0.660 1.053", "Si -0.411 -0.077 0.591", "O 0.725 0.113 1.736", "O -0.546 -1.670 0.285", "O -0.028 0.740 -0.793", "B 0.957 0.749 -1.697", "F 0.916 1.581 -2.739", "F 2.023 -0.056 -1.617", "H -2.229 0.372 1.863", "H 1.533 -0.423 1.716", "H -1.158 -1.988 -0.396"], "the reactants' complex": ["O 0.757 2.107 0.829", "Si 0.629 0.824 -0.154", "O 0.326 -0.581 0.620", "O 1.994 0.725 -1.006", "O -0.674 1.132 -1.157", "B -1.297 0.492 -2.147", "F -0.902 -0.703 -2.607", "F -2.368 1.029 -2.740", "O -1.389 2.369 2.492", "O 0.838 -2.959 -0.711", "O -1.701 -0.405 2.328", "O 2.439 -1.504 -2.383", "H 0.005 2.289 1.446", "H -0.452 -0.599 1.251", "H 2.196 -0.097 -1.541", "H -2.112 2.911 2.137", "H -1.214 2.730 3.376", "H 0.624 -2.177 -0.150", "H 1.294 -3.578 -0.121", "H -2.560 -0.633 1.941", "H -1.728 0.571 2.459", "H 1.933 -2.149 -1.825", "H 3.363 -1.794 -2.337"], "held point 1": ["O 1.717 1.504 0.358", "Si 1.290 0.486 1.545", "O 1.768 -1.048 1.334", "O 1.942 1.112 2.898", "O -0.368 0.434 1.684", "B -1.404 1.274 1.619", "F -1.270 2.593 1.439", "F -2.653 0.821 1.764", "O 0.721 -2.045 -0.930", "O -1.932 -1.672 -0.619", "O -1.671 0.928 -1.448", "O 0.998 0.454 -2.017", "H 1.523 1.212 -0.572", "H 1.423 -1.525 0.531", "H 1.795 0.674 3.750", "H 1.009 -0.515 -1.824", "H 0.942 -2.918 -1.286", "H -1.935 -0.721 -0.897", "H -0.269 -2.025 -0.815", "H -2.164 -1.659 0.322", "H -2.203 1.189 -2.214", "H -0.746 0.866 -1.779", "H 1.488 0.580 -2.844"], "intermediate 1": ["O -0.531 -0.738 -1.973", "Si 0.653 0.350 -1.731", "O 1.051 1.021 -3.169", "O 1.913 -0.489 -1.059", "O 0.212 1.579 -0.784", "B 0.421 2.048 0.546", "F -0.224 3.279 0.741", "F 1.784 2.147 0.886", "O -2.573 0.291 1.108", "O -1.380 -2.024 0.271", "O 0.991 -1.255 1.478", "O -0.183 1.095 1.590", "H -0.871 -1.258 -1.201", "H 1.280 0.435 -3.906", "H 2.743 -0.010 -0.910", "H -1.163 0.849 1.402", "H -2.978 0.748 0.354", "H -1.678 -2.946 0.266", "H -2.327 -0.604 0.771", "H -0.567 -1.992 0.824", "H 1.582 -1.590 2.170", "H 0.309 0.217 1.663", "H 1.533 -1.155 0.664"], "saddle 1": ["O 1.795 -1.773 2.185", "Si 0.667 -0.653 1.828", "O 1.191 0.821 2.216", "O -0.679 -1.015 2.671", "O 0.332 -0.661 0.187", "B -0.342 -1.803 -0.591", "F -0.573 -2.819 0.369", "F 0.571 -2.250 -1.556", "O -1.046 0.661 -3.011", "O 0.204 2.972 1.003", "O 0.712 1.283 -1.209", "O -1.537 -1.360 -1.238", "H 2.663 -1.725 1.757", "H 0.775 1.643 1.829", "H -1.121 -1.855 2.471", "H -0.742 3.131 1.142", "H 0.066 1.156 -1.982", "H 0.272 2.591 0.104", "H -2.215 -1.079 -0.606", "H 1.611 1.300 -1.579", "H 0.552 0.266 -0.468", "H -1.353 -0.095 -2.447", "H -1.804 1.263 -3.076"], "intermediate 2": ["O -3.048 0.091 0.737", "Si -1.445 -0.174 0.817", "O -0.915 0.623 2.116", "O -1.185 -1.772 0.802", "O -0.654 0.427 -0.552", "B -0.487 1.904 -1.019", "F -1.398 2.651 -0.264", "F -0.837 1.902 -2.379", "O 1.374 1.940 1.882", "O 0.808 -1.086 -1.858", "O 0.842 2.364 -0.776", "O 1.251 -2.827 0.192", "H -3.582 -0.454 0.139", "H -0.031 1.093 2.084", "H -0.286 -2.159 0.662", "H 1.321 2.128 0.911", "H 2.159 1.383 1.993", "H 0.328 -1.524 -2.579", "H 1.070 -1.804 -1.229", "H 1.491 1.967 -1.375", "H -0.048 -0.246 -1.131", "H 1.265 -3.788 0.056", "H 2.007 -2.637 0.772"], "saddle 2": ["O -0.044 -0.137 3.177", "Si -0.815 0.569 1.918", "O -2.151 1.204 2.610", "O 0.015 1.779 1.204", "O -1.128 -0.616 0.819", "B 0.426 -2.121 0.471", "F -0.152 -3.099 1.201", "F 0.193 -2.166 -0.860", "O -1.881 0.270 -1.546", "O 1.485 -1.465 0.998", "O 0.586 0.512 -2.799", "O 1.944 0.768 -0.439", "H 0.714 -0.694 2.928", "H -2.678 1.849 2.115", "H 0.748 1.519 0.591", "H -2.432 -0.355 -2.042", "H -1.046 0.347 -2.065", "H 1.814 -0.722 0.430", "H -1.449 -0.319 -0.086", "H 0.837 -0.274 -3.312", "H 0.663 1.252 -3.422", "H 2.804 1.201 -0.550", "H 1.545 0.699 -1.341"], "the products' complex": ["O 2.894 -0.675 2.339", "Si 1.603 -0.280 1.427", "O 1.076 -1.563 0.523", "O 2.062 0.970 0.465", "O 0.344 0.195 2.319", "B -2.339 -0.583 0.151", "F -2.757 -1.489 1.134", "F -3.387 -0.290 -0.742", "O -1.301 -1.335 -0.716", "O -1.776 0.577 0.769", "O -0.674 0.122 -2.720", "O -0.119 2.080 -0.927", "H 2.855 -1.452 2.917", "H 1.701 -2.028 -0.056", "H 2.848 0.884 -0.097", "H 0.719 1.847 -0.471", "H -0.440 -1.500 -0.238", "H -1.050 -0.808 -1.568", "H -1.368 1.199 0.129", "H -0.403 0.925 -2.207", "H -0.517 0.343 1.829", "H -0.092 3.038 -1.073", "H 0.123 -0.175 -3.186"], "intermediate 3": ["O 1.360 -1.023 -1.022", "Si 0.777 0.393 -1.578", "O 1.572 0.804 -2.952", "O -0.774 0.085 -2.057", "O 0.874 1.592 -0.513", "B 0.408 1.974 0.798", "F 1.253 1.405 1.816", "F 0.495 3.388 0.915", "O -1.333 -0.925 1.552", "O 1.246 -1.325 1.708", "O -0.958 1.529 1.109", "O -2.194 -1.804 -0.687", "H 1.352 -1.206 -0.054", "H 2.485 1.121 -2.879", "H -1.309 0.816 -2.402", "H -1.685 -1.341 0.677", "H -0.388 -1.247 1.681", "H 1.753 -1.929 2.272", "H 1.480 -0.412 1.975", "H -1.605 1.877 0.477", "H -1.223 0.101 1.372", "H -1.870 -2.690 -0.916", "H -1.718 -1.183 -1.291"]}, "run_times": ["search by a learned potential (OrbMol-v2) plus a model of solvation, 3 runs (11 to 23 atoms): 91 to 1,443 s each on 16 vCPUs (AMD EPYC).", "convergence of saddles, with the descents to their ends, by B3LYP-D4 in C-PCM water, in PySCF, 8 runs (23 atoms): 246 to 2,201 s each on 8 vCPUs (AMD EPYC, Intel Xeon).", "relaxation of the lowest candidates by B3LYP-D4 in C-PCM water, in PySCF, 5 runs (23 atoms): 266 to 367 s each on 8 vCPUs (AMD EPYC).", "vibrations by B3LYP-D4 in C-PCM water, in PySCF, 8 runs (23 atoms): 455 to 979 s each on 16 vCPUs (AMD EPYC, Intel Xeon).", "relaxation of the lowest candidates by B3LYP-D4 in C-PCM water, in PySCF, 5 runs (3 to 12 atoms): 17 to 232 s each on 4 vCPUs (AMD EPYC).", "vibrations by B3LYP-D4 in C-PCM water, in PySCF, 5 runs (3 to 12 atoms): 7 to 235 s each on 4 vCPUs (AMD EPYC, Intel Xeon).", "search by a learned potential (OrbMol-v2) plus a model of solvation, 3 runs (3 to 9 atoms): 10 to 208 s each on 4 vCPUs (AMD EPYC).", "def2-TZVPD single points in PySCF, in four functionals in SMD water, and in ωB97M-V also in C-PCM and a vacuum, 13 runs (3 to 23 atoms): 18 to 1,115 s each on 4 vCPUs (AMD EPYC, Intel Xeon)."]}